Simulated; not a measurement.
{"series": "A free film of monoclinic (P2₁/c) Hf0.5Zr0.5O2 with (-101) faces, 8 layers of cations thick, at its crystal's own lattice, with n × (HF taken up) on each face of the cell", "what_changes": "the number n", "about": "These values are gathered from the members' own records, and the series may have further members that aren't given here. A pair of members is compared in the methods that have both. The methods disagree on it if two put it in opposite orders, each by more than any stated margin, and it's otherwise too close to tell if one is within that margin. Signs are counted likewise. A percentage is null where the mean size is within the margin. Agreement between methods doesn't show that they're right.", "quantities": [{"quantity": "the mean surface energy of its two faces, against free HF at 0 K, in J/m²", "methods_and_checks": ["Single points, in VASP unless another code is named, on r²SCAN+rVV10 structures that the learned potential PET-MAD searched, at 0 K with static nuclei. One-shot HSE06 is HSE06's energy and levels on r²SCAN+rVV10's orbitals, without self-consistency. It hasn't been checked against measurements. A search with twice the effort, from another seed, found a lower form, by over 0.02 J/m², in 3 of 34 films with an ending or moved ions that keep their phase. The largest gain was 0.09 J/m², or 8% of their mean surface energy. The records give the forms so found, but a film with no such start may have missed as much."], "members": [{"member": "n = 1", "note": "The bare film that its change counts from lies on another cut of the crystal, so that change includes rearranging the film from one cut to the other.", "r²SCAN+rVV10": 0.596, "r²SCAN": 0.383, "PBEsol": 0.364, "LDA": 0.488, "one-shot HSE06": 0.292}, {"member": "n = 3", "note": "The bare film that its change counts from lies on another cut of the crystal, so that change includes rearranging the film from one cut to the other.", "r²SCAN+rVV10": -0.971, "r²SCAN": -1.057, "PBEsol": -0.971, "LDA": -1.21, "one-shot HSE06": -0.926}], "agreement": {"margin": 0.02, "all methods": {"on_each_member's_sign": {"agree": 2, "disagree": 0}, "on_each_pair's_order": {"agree": 1, "disagree": 0}}, "r²SCAN against r²SCAN+rVV10": {"on_each_member's_sign": {"agree": 2, "disagree": 0}, "on_each_pair's_order": {"agree": 1, "disagree": 0}, "mean_difference": -0.149, "mean_absolute_difference_as_percent_of_the_mean_size": 19.1, "mean_absolute_difference_in_changes_between_members_as_percent_of_their_mean_size": 8.1}, "PBEsol against r²SCAN+rVV10": {"on_each_member's_sign": {"agree": 2, "disagree": 0}, "on_each_pair's_order": {"agree": 1, "disagree": 0}, "mean_difference": -0.116, "mean_absolute_difference_as_percent_of_the_mean_size": 14.8, "mean_absolute_difference_in_changes_between_members_as_percent_of_their_mean_size": 14.8}, "LDA against r²SCAN+rVV10": {"on_each_member's_sign": {"agree": 2, "disagree": 0}, "on_each_pair's_order": {"agree": 1, "disagree": 0}, "mean_difference": -0.173, "mean_absolute_difference_as_percent_of_the_mean_size": 22.1, "mean_absolute_difference_in_changes_between_members_as_percent_of_their_mean_size": 8.4}, "one-shot HSE06 against r²SCAN+rVV10": {"on_each_member's_sign": {"agree": 2, "disagree": 0}, "on_each_pair's_order": {"agree": 1, "disagree": 0}, "mean_difference": -0.13, "mean_absolute_difference_as_percent_of_the_mean_size": 22.3, "mean_absolute_difference_in_changes_between_members_as_percent_of_their_mean_size": 22.3}}}, {"quantity": "the film's energy over the compound's usual crystal, against free HF at 0 K, in meV per cation", "methods_and_checks": ["Single points, in VASP unless another code is named, on r²SCAN+rVV10 structures that the learned potential PET-MAD searched, at 0 K with static nuclei. One-shot HSE06 is HSE06's energy and levels on r²SCAN+rVV10's orbitals, without self-consistency. It hasn't been checked against measurements. A search with twice the effort, from another seed, found a lower form, by over 0.02 J/m², in 3 of 34 films with an ending or moved ions that keep their phase. The largest gain was 0.09 J/m², or 8% of their mean surface energy. The records give the forms so found, but a film with no such start may have missed as much."], "members": [{"member": "n = 1", "note": "The bare film that its change counts from lies on another cut of the crystal, so that change includes rearranging the film from one cut to the other.", "r²SCAN+rVV10": 162.9, "r²SCAN": 104.6, "PBEsol": 99.6, "LDA": 133.4, "one-shot HSE06": 79.8}, {"member": "n = 3", "note": "The bare film that its change counts from lies on another cut of the crystal, so that change includes rearranging the film from one cut to the other.", "r²SCAN+rVV10": -265.4, "r²SCAN": -289.0, "PBEsol": -265.4, "LDA": -330.7, "one-shot HSE06": -253.0}], "agreement": {"margin": 3.0, "all methods": {"on_each_member's_sign": {"agree": 2, "disagree": 0}, "on_each_pair's_order": {"agree": 1, "disagree": 0}}, "r²SCAN against r²SCAN+rVV10": {"on_each_member's_sign": {"agree": 2, "disagree": 0}, "on_each_pair's_order": {"agree": 1, "disagree": 0}, "mean_difference": -41.0, "mean_absolute_difference_as_percent_of_the_mean_size": 19.1, "mean_absolute_difference_in_changes_between_members_as_percent_of_their_mean_size": 8.1}, "PBEsol against r²SCAN+rVV10": {"on_each_member's_sign": {"agree": 2, "disagree": 0}, "on_each_pair's_order": {"agree": 1, "disagree": 0}, "mean_difference": -31.7, "mean_absolute_difference_as_percent_of_the_mean_size": 14.8, "mean_absolute_difference_in_changes_between_members_as_percent_of_their_mean_size": 14.8}, "LDA against r²SCAN+rVV10": {"on_each_member's_sign": {"agree": 2, "disagree": 0}, "on_each_pair's_order": {"agree": 1, "disagree": 0}, "mean_difference": -47.4, "mean_absolute_difference_as_percent_of_the_mean_size": 22.1, "mean_absolute_difference_in_changes_between_members_as_percent_of_their_mean_size": 8.4}, "one-shot HSE06 against r²SCAN+rVV10": {"on_each_member's_sign": {"agree": 2, "disagree": 0}, "on_each_pair's_order": {"agree": 1, "disagree": 0}, "mean_difference": -35.4, "mean_absolute_difference_as_percent_of_the_mean_size": 22.3, "mean_absolute_difference_in_changes_between_members_as_percent_of_their_mean_size": 22.3}}}, {"quantity": "the film's gap, in eV", "methods_and_checks": ["Single points, in VASP unless another code is named, on r²SCAN+rVV10 structures that the learned potential PET-MAD searched, at 0 K with static nuclei. One-shot HSE06 is HSE06's energy and levels on r²SCAN+rVV10's orbitals, without self-consistency. The crystals' ionisation energies in HSE06, one-shot or self-consistent, against 9 from photoemission on oxides and GaN: 7% off on average (our mark is 10%), and 3 are too large in size; the changes between them are 71% off (mark 50%), and 24 of 27 go the right way. This missed our marks. A search with twice the effort, from another seed, found a lower form, by over 0.02 J/m², in 3 of 34 films with an ending or moved ions that keep their phase. The largest gain was 0.09 J/m², or 8% of their mean surface energy. The records give the forms so found, but a film with no such start may have missed as much. With hydrogen on the faces, the levels depend on which of several nearly tied arrangements is lowest. In 33 of our first 94 watered films with several forms, those within 0.1 eV of each other differed by over 0.5 eV in the vacuum's step, and by up to 1.9 eV, or 30% of an ionisation energy. One-shot gaps are wider than self-consistent ones by 10% in TiO2, 32% in CeO2, and within 5% of them in our other compounds that had both."], "members": [{"member": "n = 1", "note": "The bare film that its change counts from lies on another cut of the crystal, so that change includes rearranging the film from one cut to the other.", "r²SCAN+rVV10": 4.38, "one-shot HSE06": 5.57}, {"member": "n = 3", "note": "The bare film that its change counts from lies on another cut of the crystal, so that change includes rearranging the film from one cut to the other.", "r²SCAN+rVV10": 4.36, "one-shot HSE06": 5.55}], "agreement": {"margin": 0.05, "one-shot HSE06 against r²SCAN+rVV10": {"on_each_member's_sign": {"agree": 2, "disagree": 0}, "on_each_pair's_order": {"agree": 0, "disagree": 0, "too_close_to_tell": 1}, "mean_difference": 1.19, "mean_absolute_difference_as_percent_of_the_mean_size": 27.2, "mean_absolute_difference_in_changes_between_members_as_percent_of_their_mean_size": null}}}, {"quantity": "the crystal's ionisation energy through the film's faces, as their mean, in eV", "methods_and_checks": ["Single points, in VASP unless another code is named, on r²SCAN+rVV10 structures that the learned potential PET-MAD searched, at 0 K with static nuclei. One-shot HSE06 is HSE06's energy and levels on r²SCAN+rVV10's orbitals, without self-consistency. The crystals' ionisation energies in HSE06, one-shot or self-consistent, against 9 from photoemission on oxides and GaN: 7% off on average (our mark is 10%), and 3 are too large in size; the changes between them are 71% off (mark 50%), and 24 of 27 go the right way. This missed our marks. A search with twice the effort, from another seed, found a lower form, by over 0.02 J/m², in 3 of 34 films with an ending or moved ions that keep their phase. The largest gain was 0.09 J/m², or 8% of their mean surface energy. The records give the forms so found, but a film with no such start may have missed as much. With hydrogen on the faces, the levels depend on which of several nearly tied arrangements is lowest. In 33 of our first 94 watered films with several forms, those within 0.1 eV of each other differed by over 0.5 eV in the vacuum's step, and by up to 1.9 eV, or 30% of an ionisation energy. One-shot gaps are wider than self-consistent ones by 10% in TiO2, 32% in CeO2, and within 5% of them in our other compounds that had both."], "members": [{"member": "n = 1", "note": "The bare film that its change counts from lies on another cut of the crystal, so that change includes rearranging the film from one cut to the other.", "r²SCAN+rVV10": 7.65, "one-shot HSE06": 8.39}, {"member": "n = 3", "note": "The bare film that its change counts from lies on another cut of the crystal, so that change includes rearranging the film from one cut to the other.", "r²SCAN+rVV10": 8.04, "one-shot HSE06": 8.78}], "agreement": {"margin": 0.05, "one-shot HSE06 against r²SCAN+rVV10": {"on_each_member's_sign": {"agree": 2, "disagree": 0}, "on_each_pair's_order": {"agree": 1, "disagree": 0}, "mean_difference": 0.74, "mean_absolute_difference_as_percent_of_the_mean_size": 9.4, "mean_absolute_difference_in_changes_between_members_as_percent_of_their_mean_size": 0.0}}}, {"quantity": "the energy of the change from the bare film, against free HF at 0 K, in eV for each (HF taken up)", "methods_and_checks": ["Single points, in VASP unless another code is named, on r²SCAN+rVV10 structures that the learned potential PET-MAD searched, at 0 K with static nuclei. One-shot HSE06 is HSE06's energy and levels on r²SCAN+rVV10's orbitals, without self-consistency. It hasn't been checked against measurements. A search with twice the effort, from another seed, found a lower form, by over 0.02 J/m², in 3 of 34 films with an ending or moved ions that keep their phase. The largest gain was 0.09 J/m², or 8% of their mean surface energy. The records give the forms so found, but a film with no such start may have missed as much."], "members": [{"member": "n = 1", "note": "The bare film that its change counts from lies on another cut of the crystal, so that change includes rearranging the film from one cut to the other.", "r²SCAN+rVV10": -2.472, "r²SCAN": -2.504, "PBEsol": -2.271, "LDA": -2.384, "one-shot HSE06": -2.454}, {"member": "n = 3", "note": "The bare film that its change counts from lies on another cut of the crystal, so that change includes rearranging the film from one cut to the other.", "r²SCAN+rVV10": -1.966, "r²SCAN": -1.884, "PBEsol": -1.73, "LDA": -2.032, "one-shot HSE06": -1.706}], "agreement": {"margin": 0.03, "all methods": {"on_each_member's_sign": {"agree": 2, "disagree": 0}, "on_each_pair's_order": {"agree": 1, "disagree": 0}}, "r²SCAN against r²SCAN+rVV10": {"on_each_member's_sign": {"agree": 2, "disagree": 0}, "on_each_pair's_order": {"agree": 1, "disagree": 0}, "mean_difference": 0.025, "mean_absolute_difference_as_percent_of_the_mean_size": 2.6, "mean_absolute_difference_in_changes_between_members_as_percent_of_their_mean_size": 22.5}, "PBEsol against r²SCAN+rVV10": {"on_each_member's_sign": {"agree": 2, "disagree": 0}, "on_each_pair's_order": {"agree": 1, "disagree": 0}, "mean_difference": 0.219, "mean_absolute_difference_as_percent_of_the_mean_size": 9.8, "mean_absolute_difference_in_changes_between_members_as_percent_of_their_mean_size": 6.9}, "LDA against r²SCAN+rVV10": {"on_each_member's_sign": {"agree": 2, "disagree": 0}, "on_each_pair's_order": {"agree": 1, "disagree": 0}, "mean_difference": 0.011, "mean_absolute_difference_as_percent_of_the_mean_size": 3.5, "mean_absolute_difference_in_changes_between_members_as_percent_of_their_mean_size": 30.4}, "one-shot HSE06 against r²SCAN+rVV10": {"on_each_member's_sign": {"agree": 2, "disagree": 0}, "on_each_pair's_order": {"agree": 1, "disagree": 0}, "mean_difference": 0.139, "mean_absolute_difference_as_percent_of_the_mean_size": 6.3, "mean_absolute_difference_in_changes_between_members_as_percent_of_their_mean_size": 47.8}}}, {"quantity": "the mean surface stress, in N/m", "methods_and_checks": ["Single points, in VASP unless another code is named, on r²SCAN+rVV10 structures that the learned potential PET-MAD searched, at 0 K with static nuclei. One-shot HSE06 is HSE06's energy and levels on r²SCAN+rVV10's orbitals, without self-consistency. It hasn't been checked against measurements. A search with twice the effort, from another seed, found a lower form, by over 0.02 J/m², in 3 of 34 films with an ending or moved ions that keep their phase. The largest gain was 0.09 J/m², or 8% of their mean surface energy. The records give the forms so found, but a film with no such start may have missed as much."], "members": [{"member": "n = 1", "note": "The bare film that its change counts from lies on another cut of the crystal, so that change includes rearranging the film from one cut to the other.", "r²SCAN+rVV10": 1.41}, {"member": "n = 3", "note": "The bare film that its change counts from lies on another cut of the crystal, so that change includes rearranging the film from one cut to the other.", "r²SCAN+rVV10": 0.76}]}]}